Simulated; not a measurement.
{"material": "amorphous Ge₃₄Sb₃₁Te₃₅", "nominal_atomic_percent": {"Ge": 34.0, "Sb": 31.0, "Te": 35.0}, "how_its_cells_were_made": "A learned potential (a NEP) cooled 6 melts of about 100 atoms (starting temperature 1200 K) at 0.7 K/ps, under 0.3 GPa, and another, PET-MAD, annealed them. VASP, in r²SCAN+rVV10 without spin, then relaxed each glass's atoms and volume at 0 K. The melts were cooled under a load, which was chosen to bring six trial glasses near their measured densities. So fast a quench leaves more disorder than a real glass has, and the composition may really crystallise or unmix.", "cell": "Number 2 of 6. One cell's values scatter about the glass's.", "atoms_in_the_cell": {"Ge": 35, "Sb": 32, "Te": 36}, "structure": {"method": "A learned potential's quench, last relaxed in r²SCAN+rVV10 by our DFT code.", "cubic_cell_side_angstrom": 14.872, "positions_angstrom": {"Ge": [[5.75, 4.52, 9.37], [6.43, 3.88, 0.72], [0.41, 14.08, 8.93], [6.46, 6.47, 3.04], [13.74, 13.34, 0.07], [11.86, 4.45, 12.36], [2.51, 7.67, 3.55], [7.1, 12.05, 7.23], [2.98, 6.51, 9.46], [11.51, 4.65, 8.13], [13.94, 14.75, 2.07], [4.16, 6.55, 2.16], [14.2, 6.34, 4.89], [3.62, 6.98, 14.72], [3.51, 12.81, 1.33], [10.61, 11.79, 14.32], [10.04, 5.97, 12.96], [5.91, 3.27, 13.23], [7.41, 3.48, 7.65], [4.09, 11.69, 4.96], [11.64, 14.01, 13.81], [9.33, 9.6, 13.75], [5.11, 6.44, 6.08], [6.02, 4.17, 5.66], [13.72, 5.81, 11.59], [10.29, 6.55, 5.0], [1.96, 4.02, 4.86], [9.19, 2.71, 5.94], [14.07, 14.03, 4.43], [11.58, 3.16, 6.14], [13.34, 1.32, 5.63], [0.53, 13.14, 13.06], [12.08, 11.32, 11.38], [3.16, 10.06, 3.33], [2.67, 6.4, 5.64]], "Sb": [[6.23, 13.27, 11.0], [10.1, 13.7, 3.3], [4.88, 10.52, 7.26], [12.03, 2.92, 10.13], [13.58, 6.33, 7.92], [0.41, 0.4, 11.39], [10.3, 8.4, 2.87], [1.97, 13.46, 5.03], [6.18, 14.42, 14.67], [3.84, 3.94, 1.95], [11.76, 6.57, 1.2], [4.14, 1.35, 13.64], [9.08, 0.08, 6.11], [0.89, 3.88, 2.29], [2.74, 9.54, 14.21], [8.14, 6.06, 11.07], [0.61, 11.34, 8.79], [8.98, 0.49, 8.99], [2.55, 0.0, 7.49], [11.59, 1.15, 2.41], [6.58, 10.87, 12.6], [4.38, 9.2, 11.8], [2.19, 4.9, 13.76], [6.29, 14.31, 5.97], [5.81, 7.09, 13.16], [9.24, 5.19, 0.52], [12.27, 12.03, 4.25], [10.51, 1.44, 14.66], [4.21, 2.6, 4.45], [8.51, 12.56, 9.44], [4.44, 4.99, 11.84], [11.06, 12.51, 6.86]], "Te": [[12.05, 14.02, 11.26], [7.99, 7.71, 1.19], [12.12, 4.68, 3.98], [3.23, 0.91, 11.01], [12.78, 11.01, 0.78], [1.29, 1.15, 1.58], [0.71, 7.07, 12.84], [12.7, 7.75, 10.19], [14.71, 3.91, 10.07], [12.43, 8.15, 5.95], [3.36, 4.06, 8.29], [3.61, 12.44, 8.94], [14.74, 10.88, 11.95], [8.12, 4.17, 3.99], [12.99, 0.2, 8.0], [8.21, 3.24, 11.9], [8.17, 14.51, 12.69], [1.26, 11.4, 2.12], [6.15, 12.61, 3.66], [6.39, 8.39, 4.9], [12.53, 10.78, 8.65], [6.29, 1.21, 8.74], [8.8, 12.23, 1.29], [8.63, 9.47, 11.18], [12.88, 2.94, 14.22], [5.55, 7.14, 8.61], [0.64, 2.52, 6.63], [0.12, 7.45, 2.54], [9.26, 5.97, 8.33], [0.58, 11.16, 5.91], [11.63, 8.09, 13.6], [9.0, 10.75, 5.94], [7.11, 1.47, 1.64], [4.82, 10.28, 1.2], [1.77, 7.98, 7.48], [3.03, 12.7, 13.51]]}}, "density": {"method": "The volume that VASP's r²SCAN+rVV10 gave after the learned potential's quench.", "known_error": "It was about 4% under the measured density in 32 chalcogenide glasses and films.", "g_per_cm3": 5.57}, "thermal_conductivity": {"method": "Calculated by the harmonic theory of Allen and Feldman, in r²SCAN+rVV10 without spin, by our plane-wave PAW DFT code. That relaxed the cell's atoms again at its volume, to 0.003 eV/Å, and found its force constants by perturbation theory, at 300 eV and Γ. They were interpolated to 4×4×4 wavevectors. The long-ranged forces of the Born charges are left out in this cell, where the filled and empty levels at that k-point, which may be a defect's, lie within 0.5 eV, and the levels there are smeared by 0.05 eV. A mode's diffusivity sums its couplings to the others by the heat flux, and we gave that sum's delta function a Gaussian's standard deviation of 0.32 meV, which is four spacings of the lower half of the modes. The modes have Bose–Einstein statistics, and the structure is frozen at every temperature. Anharmonicity, the long free paths of sound waves, any electrons' heat and a film's interfaces are left out.", "known_error": "It usually reads low, and it failed its check on changes. For about 35 chalcogenide glasses and films at room temperature, it gave a median of about 0.75 of the measured value, and 0.6 to 1.15 for eight in ten. Most bulk selenides read about 0.7, as did Ge₂Sb₂Te₅, the best-measured film, while one laboratory's films and two Te-rich glasses mostly read high. It followed the changes among bulk Ge–Ga–Se glasses, but among like tellurides it did worse than assuming none. Other temperatures are unchecked, and many such glasses soften or crystallise below 600 K.", "at_300_k_w_per_m_k": 0.145, "along_x_y_and_z_at_300_k_w_per_m_k": [0.138, 0.129, 0.168], "by_temperature_w_per_m_k": {"100 K": 0.135, "150 K": 0.141, "200 K": 0.143, "250 K": 0.144, "300 K": 0.145, "400 K": 0.146, "500 K": 0.146, "600 K": 0.146}}, "run_times": ["r²SCAN+rVV10 relaxation, perturbation theory and Allen–Feldman sums in our DFT code (103 atoms): 2,883 s on 16 vCPUs (AMD EPYC)."]}